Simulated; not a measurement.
{"formula": "CePtSi2", "space_group": "Cmcm", "property": "plasma frequency and Fermi velocity", "method": {"name": "r²SCAN", "program": "The DFT code and BoltzTraP2 26.3.1", "known_error": "In our tests on 28 metals, its plasma frequencies missed the measured ones by 13% in the median and were mostly too high, most of all in the magnets Fe and FeSn, at 1.7 and 2.6 times the measured."}, "notes": ["The sums over the Fermi surface are at 300 K, without spin–orbit coupling, averaged over magnetic domains. The plasma frequency is Drude's, unscreened. All electrons are taken to have one mean free path λ, which isn't calculated. Correlations that make electrons heavier are left out.", "These are the figures of the magnetic order that is given, and can change much with that order.", "Where Ce's 4f states lie at the Fermi level, their correlation can make the real velocity and plasma frequency far lower.", "The remaining notes are on the crystal's structure and ground state.", "r²SCAN leaves the 4f electron of trivalent Ce at the Fermi level, which can make an insulator a metal. A partly filled 4f shell has several states in r²SCAN, and a calculation can end in one that is up to 0.1 eV per atom above the lowest.", "r²SCAN can give a metal moments that are too large, or that the real one lacks, and can choose the wrong order."], "caution": "Some of these results are doubtful; see the notes after them.", "structure": {"cell": {"a": 4.294, "b": 16.749, "c": 4.235}, "sites": [["Ce", "4c", 0, 0.1043, 0.25], ["Pt", "4c", 0, 0.3201, 0.25], ["Si", "4c", 0, 0.4643, 0.25], ["Si", "4c", 0, 0.7509, 0.25]], "relaxed_in": "r²SCAN", "starting_structure": "a measured one from the Crystallography Open Database"}, "values": {"plasma_frequency_eV": 2.86, "rms_fermi_velocity_1e5_m_per_s": 2.95, "resistivity_times_mean_free_path_1e-16_ohm_m2": 20.6, "lowest_plasma_frequency_eV": 2.4, "highest_plasma_frequency_eV": 3.11, "resistivity_times_mean_free_path_along_best_axis_1e-16_ohm_m2": 17.9, "resistivity_times_mean_free_path_along_worst_axis_1e-16_ohm_m2": 27.3}, "ground_state": {"method": "r²SCAN", "program": "dft", "energy_above_hull_meV_per_atom": 0, "magnetic_order": "antiferromagnetic"}, "notes_on_the_results": {"notes": ["The plasma frequency is 3.11 eV along a, 3.01 along c and 2.40 along b, with a root mean square of 2.86. On their own k-mesh, these sums have 0.68 states per eV and atom at the Fermi level.", "The resistivity times λ is 17.9 × 10⁻¹⁶ Ω m² along a, 18.9 along c and 27.3 along b, with a harmonic mean of 20.6.", "A check of the slopes at some points suggests that the interpolation makes the plasma frequency about 4% too low."]}, "run_times": {"this_property": ["r²SCAN single point with band energies, with its SCF unconverged, 53 runs (16 atoms, 280 k-points, spin-polarised): from 5.8 min (bands at 583 k-points) to 27 min (bands at 320 k-points) on 16 vCPUs (AMD EPYC), summing to 10 h.", "r²SCAN single point with band energies, 26 runs (16 atoms, 280 k-points, spin-polarised): from 14 min (bands at 583 k-points) to 23 min (bands at 320 k-points) on 32 vCPUs (AMD EPYC), summing to 8.1 h.", "r²SCAN single point with band energies (16 atoms, 280 k-points, bands at 482 k-points, spin-polarised): 19 min on 16 vCPUs (Intel Xeon).", "BoltzTraP2, band interpolation and Boltzmann transport, 4 runs (16 atoms): from 6 s (17 bands, 122 irreducible k-points) to 64 s (17 bands, 2,858 irreducible k-points) on 4 vCPUs (AMD EPYC), summing to 90 s.", "BoltzTraP2, band interpolation and Boltzmann transport (16 atoms, 17 bands, 8,162 irreducible k-points): 2.2 min on 32 vCPUs (AMD EPYC).", "Together these used 432 vCPU-hours."]}}